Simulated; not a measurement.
{"formula": "Mn2Au5", "space_group": "C2/m", "property": "relaxed structure and formation energy", "method": {"name": "r²SCAN", "program": "our DFT code", "known_error": "On magnetic metals in our tests, it missed measured formation enthalpies by 0.08 eV per atom and volumes by 2% on average."}, "notes": ["A learned potential took the relaxation's first steps, and DFT finished it. No distortion of lower symmetry was looked for, except any that an order of spins or orbitals brings, so the crystal may be unstable against one.", "The values with spin–orbit coupling rest on a further run, with no atom moved and the spins started along c. All the others leave it out. In our tests on six compounds, our DFT code and VASP differed by 0.01 eV per atom on average in the coupling's effect on the formation energy.", "The hull is built from a list of measured and predicted phases of these elements, in the same method. Most of those were relaxed by a learned potential and then loosely by DFT, which in a few left the potential's cell as it was.", "In our tests the cohesive energies of 22 transition metals missed by 0.4 eV per atom on average, and a compound carries its elements' errors in proportion.", "The states at the Fermi level are averaged over about 0.1 eV.", "A label such as Au1 counts that element's sites, in the structure's order.", "The formation energy is relative to antiferromagnetic δ-Mn (lower in r²SCAN than its usual form) and fcc Au.", "Our list of phases has no other structure of this formula, so none was compared.", "r²SCAN can give a metal moments that are too large, or that the real one lacks, and can choose the wrong order."], "structure": {"cell": {"a": 9.293, "b": 3.929, "c": 6.519, "beta": 97.79}, "sites": [["Mn", "4i", 0.4245, 0, 0.2837], ["Au", "2a", 0, 0, 0], ["Au", "4i", 0.1359, 0, 0.4287], ["Au", "4i", 0.2842, 0, 0.8543]], "relaxed_in": "r²SCAN", "before_relaxation": {"source": "a measured one from the Crystallography Open Database", "space_group": "C2/m", "cell": {"a": 9.188, "b": 3.954, "c": 6.479, "beta": 97.56}, "sites": [["Mn", "4i", 0.4286, 0, 0.2857], ["Au", "2a", 0, 0, 0], ["Au", "4i", 0.1429, 0, 0.4285], ["Au", "4i", 0.2857, 0, 0.8572]]}}, "values": {"formation_energy_eV_per_atom": -0.257, "energy_above_hull_meV_per_atom": 7, "cohesive_energy_eV_per_atom": 3.62, "band_gap_eV": 0.0, "states_at_fermi_level_per_eV_per_atom": 0.25, "unenhanced_sommerfeld_coefficient_mJ_per_K2_per_mol_of_atoms": 0.59, "density_g_per_cm3": 15.42, "volume_Å3_per_atom": 16.84, "magnetic_order": "antiferromagnetic", "kind_of_order_is_decided_in_this_method": true, "net_moment_μB_per_formula_unit": 0.0, "formation_energy_with_spin_orbit_eV_per_atom": -0.27, "band_gap_with_spin_orbit_eV": 0.0, "states_at_fermi_level_with_spin_orbit_per_eV_per_atom": 0.25, "dimensions_of_bonding": 3, "is_polar": false, "nearest_neighbours_Å": {"Au–Au": 2.81, "Mn–Au": 2.82}, "neighbours": {"Mn": "11 Au at 2.82 to 2.97 Å and 1 Mn at 2.98 Å [cuboctahedron]", "Au1": "4 Mn at 2.85 Å and 8 Au (4 at 2.88, 2 at 2.91 and 2 at 2.93 Å) [cuboctahedron]", "Au2": "7 Au at 2.81 to 2.95 Å and 5 Mn (2 at 2.82, 2 at 2.85 and 1 at 2.96 Å) [cuboctahedron]", "Au3": "4 Mn (2 at 2.82, 1 at 2.92 and 1 at 2.97 Å) and 8 Au (4 at 2.86, 2 at 2.88 and 2 at 2.93 Å) [cuboctahedron]"}, "lowest_mixture_of_other_formulas": [{"formula": "MnAu2", "space_group": "I4/mmm", "share_of_atoms": 0.643, "formation_energy_eV_per_atom": -0.299, "structure_is_from": "the Materials Project"}, {"formula": "MnAu4", "space_group": "I4/m", "share_of_atoms": 0.357, "formation_energy_eV_per_atom": -0.199, "structure_is_from": "the Materials Project"}], "energy_above_that_mixture_meV_per_atom": 7}, "measured": ["Measured at an unlisted temperature: a = 9.188 Å, b = 3.954 Å, c = 6.479 Å and β = 97.56° (Humble, Acta Crystallographica, 1964; COD 2310085). The relaxed volume is 1.1% larger. In the measured cell, the relaxed fractional coordinates put every atom within 0.07 Å of its measured place.", "Measured: volume 16.67 Å³/atom (diffraction)."], "notes_on_the_results": {"notes": ["The relaxed crystal is itself among the listed phases, one from the Materials Project, and the Materials Project or the COD lists a sample in its space group."]}, "run_times": {"relaxation_and_ground_state": ["Our DFT code, r²SCAN single point (7 atoms, 72 k-points, spin-polarised): 12 s on 4 vCPUs (AMD EPYC).", "Our DFT code, r²SCAN single point, 18 runs (spin-polarised): from 11 s (14 atoms, 225 k-points, light settings) to 49 s (7 atoms, 784 k-points) on 16 vCPUs, summing to 6.7 min.", "Our DFT code, r²SCAN relaxation, 3 runs (spin-polarised): from 69 s (7 atoms, 320 k-points, 8 steps) to 90 s (14 atoms, 200 k-points, 6 steps) on 16 vCPUs (AMD EPYC), summing to 4.0 min.", "Our DFT code, r²SCAN single point with band energies (7 atoms, 784 k-points, bands at 533 k-points, spin-polarised): 73 s on 16 vCPUs (AMD EPYC).", "Our DFT code, r²SCAN single point with density of states (7 atoms, 192 k-points, 1,536-point k-mesh for the density of states, spin-polarised): 55 s on 16 vCPUs (Intel Xeon).", "Our DFT code, r²SCAN+SOC single point with density of states (7 atoms, 192 k-points, 1,536-point k-mesh for the density of states): 3.2 min on 16 vCPUs (AMD EPYC).", "Together these used 4.3 vCPU-hours."]}}